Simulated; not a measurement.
{"formula": "Ca4Al6O12(SO4)", "space_group": "I-43m", "property": "dielectric response", "method": {"name": "r²SCAN perturbation theory, at 0 K", "program": "dft", "known_error": "In our tests against measurements, in r²SCAN, electronic permittivities of main-group and closed-shell compounds were typically 4% too high (65 crystals)."}, "notes": ["The indices and the reflectance, at normal incidence, hold well below the gap and above the vibrations, and the polarisability is by Clausius and Mossotti's relation.", "Tensors have x along a and y in the plane of a and b, and a Born tensor is that of the atom at its site's listed position, with a row for each direction of the field. An element's sites are numbered in the structure's order.", "The listed frequencies are harmonic, at Γ and transverse, with each degenerate set given once, and a negative one is imaginary. Stability away from Γ wasn't calculated.", "The remaining notes are on the crystal's structure and ground state.", "The gap in r²SCAN is typically 20 to 30% too narrow, by our tests."], "caution": "Some of these results are doubtful; see the notes after them.", "structure": {"cell": {"a": 9.083}, "sites": [["Ca", "8c", 0.1873, 0.1873, 0.1873], ["Al", "12d", 0.25, 0.5, 0], ["S", "2a", 0, 0, 0], ["O", "8c", 0.4058, 0.4058, 0.4058], ["O", "24g", 0.1463, 0.1463, 0.4289]], "relaxed_in": "r²SCAN", "starting_structure": "a calculated one from the Materials Project"}, "values": {"static_permittivity": null, "electronic_permittivity": 2.56, "ionic_permittivity": null, "refractive_index": 1.6, "principal_refractive_indices": [1.599, 1.599, 1.599], "birefringence": 0.0, "reflectance_below_the_gap": 0.053, "electronic_polarisability_Å3_per_formula_unit": 30.6, "static_permittivity_tensor": null, "electronic_permittivity_tensor": [[2.56, 0, 0], [0, 2.56, 0], [0, 0, 2.56]], "born_charges_e": [{"site": "Ca", "mean": 2.32, "tensor": [[2.32, -0.07, -0.07], [-0.07, 2.32, -0.07], [-0.07, -0.07, 2.32]]}, {"site": "Al", "mean": 2.49, "tensor": [[2.42, 0, 0], [0, 2.53, 0.02], [0, -0.02, 2.53]]}, {"site": "S", "mean": 2.92}, {"site": "O1", "mean": -1.34, "tensor": [[-1.34, -0.29, -0.29], [-0.29, -1.34, -0.29], [-0.29, -0.29, -1.34]]}, {"site": "O2", "mean": -1.82, "tensor": [[-1.79, 0.48, 0.11], [0.48, -1.79, 0.11], [0.07, 0.07, -1.88]]}], "infrared_active_frequencies_cm-1": [84, 121, 163, 236, 315, 414, 437, 603, 655, 700, 833, 1144], "permittivity_that_each_adds": null, "other_optical_frequencies_cm-1": [-103, 64, 154, 185, 187, 203, 265, 271, 292, 408, 439, 484, 514, 546, 558, 807, 852, 879, 898, 975], "highest_polar_longitudinal_frequency_cm-1": 1162}, "measured": ["Measured on Ca4Al6SO16 (cubic): refractive index 1.568.", "Measured on Ca4Al6(SO4)O12 (ye'elimite, I4132): refractive index 1.568 (at 589 nm).", "Measured on Ca4Al6O12(SO4) (sodalite-like): refractive index 1.566 (at 589 nm)."], "ground_state": {"method": "r²SCAN", "program": "dft", "energy_above_hull_meV_per_atom": 37, "magnetic_order": "none"}, "notes_on_the_results": {"notes": ["The static permittivity is too unsure to count as a result. A vibration at Γ is imaginary, at 103i cm⁻¹, so in r²SCAN the crystal would distort, unless zero-point motion or heat holds it. The ions' response holds only at a minimum. Moving the atoms along the vibration at 103i cm⁻¹ would lower the space group to I-4, R3 or Cm, or further, depending on how its components are combined. As calculated, the static permittivity would be 8.62.", "The lowest optical vibration's kinetic energy is 94% O, and the highest one's 56% O and 44% S.", "By site, the lowest vibration's kinetic energy is 93% O1.", "The remaining notes are on the crystal's structure and ground state.", "Another structure of this formula, one from the Materials Project in space group Aem2, lies 28 meV per atom below the crystal."]}, "run_times": {"this_property": ["r²SCAN DFPT Γ-point phonons, permittivity and Born charges with their ground state (27 atoms, 3×3×3 k-mesh, further k-points of its own for the field's response): 81 s on 16 vCPUs (Intel Xeon)."]}}